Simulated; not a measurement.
{"formula": "Li2CoP2O7", "space_group": "C2/c", "property": "band gap", "method": {"name": "HSE06, without phonons or spin–orbit coupling", "program": "dft", "known_error": "In our tests on 44 magnetic insulators of 3d metals, HSE06 missed the measured gap, mostly an edge of absorption, by 0.7 eV on average, and was usually too wide."}, "notes": ["Excitations within a partly filled d shell can absorb light far below this gap.", "Coordinates of k are in the reciprocal axes of the conventional cell.", "The remaining notes are on the crystal's structure and ground state.", "r²SCAN+U can choose the wrong magnetic order, or give one to a crystal that really has none."], "caution": "The crystal's structure or ground state is in some doubt; see the notes after the results.", "structure": {"cell": {"a": 15.334, "b": 4.902, "c": 8.765, "beta": 114.58}, "sites": [["Li", "8f", 0.1894, 0.1417, 0.0509], ["Co", "4a", 0, 0, 0], ["P", "8f", 0.1025, 0.3686, 0.313], ["O", "4e", 0, 0.5279, 0.25], ["O", "8f", 0.1004, 0.1525, 0.4373], ["O", "8f", 0.1044, 0.2339, 0.1569], ["O", "8f", 0.1783, 0.4189, 0.8872]], "relaxed_in": "r²SCAN+U (U = 2.3 eV on Co)", "starting_structure": "a calculated one from the Materials Project"}, "values": {"band_gap_eV": 4.74, "gap_type": "indirect, but nearly direct", "valence_top_at": "zone-boundary point k = (0.5, 0.5, 0)", "conduction_bottom_at": "Γ", "least_direct_gap_eV": 4.76, "least_direct_gap_at": "zone-boundary point k = (1, 0, 0)", "sizes_of_the_largest_moments_within_atomic_spheres_μB": {"Co": 2.58}}, "ground_state": {"method": "r²SCAN+U", "program": "dft", "energy_above_hull_meV_per_atom": 25, "band_gap_eV": 3.65, "magnetic_order": "antiferromagnetic"}, "notes_on_the_results": {"notes": ["The remaining notes are on the crystal's structure and ground state.", "Another structure of this formula, one from the Materials Project in space group P2_1, lies 16 meV per atom below the crystal."]}, "run_times": {"this_property": ["HSE06 single point with band energies (24 atoms, 30 k-points, bands at 6 k-points, spin-polarised): 4.7 min on 16 vCPUs (Intel Xeon)."]}}